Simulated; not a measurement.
{"formula": "AgI", "space_group": "P6_3mc", "property": "refractive index and optical absorption", "method": {"name": "r²SCAN+rVV10 by independent particles, moved to HSE06's gap, without excitons, local fields, phonons or spin–orbit coupling", "program": "dft", "known_error": "In our tests on 54 crystals with direct gaps over 1.2 eV, it missed the refractive index measured below the gap by 3% on average, while Abbe numbers were about a quarter too high, and absorption near the edge was often only half the measured."}, "notes": ["The onsets share the error of HSE06's gap. In our tests on 80 compounds of Cu or Ag, HSE06 missed the measured gap by 0.35 eV on average, and was usually too narrow.", "The remaining notes are on the crystal's structure and ground state.", "A real form can lie above another if it is made at high pressure or temperature. DFT can also misrank two forms, as r²SCAN puts rutile above anatase, and hcp Co above bcc.", "r²SCAN+rVV10 puts Cu's and Ag's filled d levels too high, so such a compound's gap is typically 1 to 2 eV too narrow, and can close.", "With spin–orbit coupling a gap in r²SCAN+rVV10 is usually too narrow, so it needn't be nearer the real one than the gap without."], "caution": "Some of these results are doubtful; see the notes after them.", "values": {"refractive_index_at_long_wavelengths": 2.14, "electronic_permittivity": 4.59, "refractive_index_at_589_nm": 2.26, "refractive_index_at_589_nm_by_polarisation": {"across c": 2.26, "along c": 2.27}, "birefringence_at_long_wavelengths": 0.01, "birefringence_at_589_nm": 0.01, "abbe_number": null, "onset_of_direct_absorption_at_1_per_μm_eV": 2.56, "onset_above_band_gap_eV": 0.04, "onset_of_direct_absorption_at_10_per_μm_eV": 4.07, "direct_absorption_at_589_nm_per_μm": 0, "efficiency_of_an_ideal_solar_cell_0.5_μm_thick_by_direct_absorption_percent": 11.0}, "measured": ["Measured: electronic permittivity 4.2 (β (wurtzite)).", "Measured: refractive index 2.22 (printed as n_e).", "Measured: refractive index 2.21 (hexagonal, at 589 nm, in the basal plane, 298 K).", "Measured: refractive index 2.22 (hexagonal, at 589 nm, along c, 298 K).", "Measured: refractive index 2.22 (wurtzite).", "Measured: refractive index 2.218 (hexagonal, at 589 nm, in the basal plane).", "Measured: refractive index 2.22 (iodyrite, single crystal, at 589 nm, along c).", "Measured: refractive index 2.21 (iodargyrite, at 589 nm).", "Measured: refractive index 2.21 (iodyrite, single crystal, at 589 nm, in the basal plane).", "Measured: size of the birefringence 0.01 (iodyrite, single crystal, at 589 nm)."], "structure": {"cell": {"a": 4.605, "c": 7.539}, "sites": [["Ag", "2b", "1/3", "2/3", 0], ["I", "2b", "1/3", "2/3", 0.3742]], "relaxed_in": "r²SCAN+rVV10", "starting_structure": "a measured one from the Crystallography Open Database"}, "ground_state": {"method": "r²SCAN+rVV10", "program": "dft", "energy_above_hull_meV_per_atom": 22, "magnetic_order": "none"}, "notes_on_the_results": {"notes": ["Every transition is moved up by 0.74 eV, which makes the least direct gap 2.53 eV, as in HSE06. That is also its band gap.", "The transition across r²SCAN+rVV10's least direct gap, at Γ, is allowed: its Kane energy 2|p|²/m is 3.86 eV, as a mean over polarisations (5.8 across c and 0.00 along c). That is summed over the 2 transitions within about 0.03 eV of the lowest. Another strong transition lies only 0.07 eV higher, and isn't counted.", "The polarisations' onsets lie close together: their spread, from where one reaches 1 per μm to where all do, is 0.06 eV.", "Up to 10 eV, the mean ε₂, smoothed, has peaks of 8.3 at 7.2 eV and 7.5 at 8.3 eV.", "The mean index rises by 0.1721 from 656 to 486 nm, for an Abbe number of 7.3, which doesn't count, since the crystal absorbs at or near those wavelengths.", "Sunlight (AM1.5G) offers 5.9 mA/cm² above the band gap of 2.53 eV, of which a film 500 nm thick on a mirror, with no reflection at its front, absorbs 5.4. With only the radiative loss of a perfect absorber with that gap, a film's efficiency would be 11.0%.", "Spin–orbit coupling, which is left out, narrows the least direct gap by 0.28 eV, and may move the onsets by as much.", "The remaining notes are on the crystal's structure and ground state.", "The crystal lies 22 meV per atom above another structure of this formula, one from the Materials Project in space group P6_3mc too but with its atoms arranged differently."]}, "run_times": {"this_property": ["HSE06 single point with band energies (4 atoms, 75 k-points, bands at 1 k-point): 19 s on 16 vCPUs (AMD EPYC).", "r²SCAN+rVV10 single point with independent-particle optics, 2 runs (4 atoms, 144 k-points): 10 s (1 k-point for the optics, 9 empty bands) and 1.8 min (25 empty bands) on 4 vCPUs (AMD EPYC).", "Together these used 13 vCPU-minutes."]}}